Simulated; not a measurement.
{"formula": "CsSbBrF3", "space_group": "P-1", "property": "refractive index and optical absorption", "method": {"name": "r²SCAN by independent particles, moved to HSE06's gap, without excitons, local fields, phonons or spin–orbit coupling", "program": "dft", "known_error": "In our tests on 54 crystals with direct gaps over 1.2 eV, it missed the refractive index measured below the gap by 3% on average, while Abbe numbers were about a quarter too high, and absorption near the edge was often only half the measured."}, "notes": ["Local fields, which are strong in a molecule or a molecular ion, would lower the index most along its bonds, and can halve the birefringence. If p, d or f levels of Sb form a band edge, spin–orbit coupling mixes them, which can brighten a weak or forbidden transition, though not one that parity forbids, and can shrink the spread between polarisations.", "The onsets rest on HSE06's gap, which is too narrow in such halides, and leave out excitons, which lower a real edge and so take back part of that error. In our tests on five, that gap lay from 1.5 eV under the measured edge of absorption to 0.3 above it.", "Coordinates of k are in the reciprocal axes of the conventional cell.", "The remaining notes are on the crystal's structure and ground state.", "The gap of a halide in r²SCAN is typically 25 to 35% too narrow, by our tests."], "caution": "Some of these results are doubtful; see the notes after them.", "structure": {"cell": {"a": 4.614, "b": 8.044, "c": 9.257, "alpha": 111.65, "beta": 99.09, "gamma": 103.37}, "sites": [["Cs", "2i", 0.0094, 0.1801, 0.3453], ["Sb", "2i", 0.3217, 0.6484, 0.203], ["Br", "2i", 0.4441, 0.268, 0.0631], ["F", "2i", 0.2302, 0.2774, 0.7118], ["F", "2i", 0.3097, 0.6164, 0.4043], ["F", "2i", 0.3895, 0.9197, 0.3184]], "relaxed_in": "r²SCAN", "starting_structure": "a calculated one from the Open Quantum Materials Database"}, "values": {"refractive_index_at_long_wavelengths": 1.74, "electronic_permittivity": 3.02, "refractive_index_at_589_nm": 1.78, "refractive_index_at_589_nm_by_polarisation": {"at 48° from a": 1.66, "at 34° from b": 1.83, "at 27° from c": 1.84}, "birefringence_at_long_wavelengths": 0.151, "birefringence_at_589_nm": 0.176, "abbe_number": 25, "onset_of_direct_absorption_at_1_per_μm_eV": 5.05, "onset_above_band_gap_eV": 0.16, "onset_of_direct_absorption_at_10_per_μm_eV": 5.14, "direct_absorption_at_589_nm_per_μm": 0, "efficiency_of_an_ideal_solar_cell_0.5_μm_thick_by_direct_absorption_percent": 0.0}, "ground_state": {"method": "r²SCAN", "program": "dft", "energy_above_hull_meV_per_atom": 0, "magnetic_order": "none"}, "notes_on_the_results": {"notes": ["Every transition is moved up by 0.59 eV, which makes the least direct gap 5.03 eV, as in HSE06. The band gap in HSE06 is 4.89 eV, and without phonons nothing is absorbed between the two.", "The transition across r²SCAN's least direct gap, at a point near k = (0, 0.41, −0.45), is weak: its Kane energy 2|p|²/m is 0.40 eV, as a mean over polarisations. The first transition at that point whose mean Kane energy is 1 eV or more lies 0.09 eV higher.", "Some polarisation reaches 1 per μm at 5.03 eV, and at 5.37 eV all of them do, a spread of 0.33 eV. The first polarisation lies at 9° from b and the last at 46° from c, 89° apart.", "Up to 12 eV, the mean ε₂, smoothed by 0.1 eV, has peaks of 5.6 at 6.1 eV, 3.3 at 6.8 eV and 2.3 at 9.1 eV.", "Spin–orbit coupling, which is left out, narrows the least direct gap by 0.08 eV, and may move the onsets by as much."]}, "run_times": {"this_property": ["HSE06 single point with band energies (12 atoms, 24 k-points, bands at 8 k-points): 22 s on 16 vCPUs (Intel Xeon).", "r²SCAN single point with independent-particle optics (12 atoms, 72 k-points, 36-point k-mesh for the optics, 107 bands, k·p interpolation between the k-points): 97 s on 4 vCPUs (Intel Xeon).", "r²SCAN single point with independent-particle optics (12 atoms, 72 k-points, 1 k-point for the optics, 28 empty bands): 43 s on 4 vCPUs (Intel Xeon).", "Together these used 15 vCPU-minutes."]}}